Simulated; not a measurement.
{"formula": "TaON", "space_group": "C2/m", "property": "Raman spectrum", "method": {"name": "harmonic modes at Γ, from force constants, Born charges and Raman tensors by perturbation theory in r²SCAN, with Placzek's formula for a powder's areas at 532 nm and 300 K, off resonance", "program": "The DFT code, with our own scripts for the modes, their symmetries and their areas", "known_error": "In our tests on 40 insulators, half of 110 measured Raman lines were met within 1.4%, and nine in ten within 7%; the line of largest area was the one that is measured strongest in 8 of 10 crystals (whose spectra we took from memory), and no efficiency was set against a measured one."}, "notes": ["Strongest means of largest area. Widths aren't calculated, and a narrow line may stand taller.", "Only a few kinds of bond are examined in naming a mode's motion, so it may also stretch others.", "The values leave out spin–orbit coupling.", "The remaining notes are on the crystal's structure and ground state.", "A real form can lie above another if it is made at high pressure or temperature. DFT can also misrank two forms, as r²SCAN puts rutile above anatase, and hcp Co above bcc.", "The gap in r²SCAN is typically 20 to 30% too narrow, by our tests."], "caution": "Some of these results are doubtful; see the notes after them.", "structure": {"cell": {"a": 13.063, "b": 3.857, "c": 6.722, "beta": 107.68}, "sites": [["Ta", "4i", 0.1023, 0, 0.2078], ["Ta", "4i", 0.1885, 0, 0.8049], ["O", "4i", 0.1403, 0, 0.5065], ["O", "4i", 0.3649, 0, 0.7892], ["N", "4i", 0.0543, 0, 0.863], ["N", "4i", 0.2586, 0, 0.1476]], "relaxed_in": "r²SCAN", "starting_structure": "a measured one from the Crystallography Open Database"}, "values": {"lines_allowed_by_symmetry": 18, "strongest_line_cm-1": 118, "strongest_line_percent_of_area": 29, "strongest_line_efficiency_1e-9_per_cm_per_sr": 2200, "total_efficiency_1e-9_per_cm_per_sr": 7300, "lines": [{"frequency_cm-1": 71, "symmetry": "Bg", "area_percent_of_strongest": 8, "kinetic_energy_and_motion": "Ta 97%"}, {"frequency_cm-1": 91, "symmetry": "Ag", "area_percent_of_strongest": 22, "kinetic_energy_and_motion": "Ta 98%"}, {"frequency_cm-1": 108, "symmetry": "Ag", "area_percent_of_strongest": 29, "kinetic_energy_and_motion": "Ta 97%"}, {"frequency_cm-1": 118, "symmetry": "Bg", "area_percent_of_strongest": 100, "kinetic_energy_and_motion": "Ta 93%"}, {"frequency_cm-1": 161, "symmetry": "Ag", "area_percent_of_strongest": 4, "kinetic_energy_and_motion": "O 78%, Ta 17%"}, {"frequency_cm-1": 228, "symmetry": "Bg", "area_percent_of_strongest": 8, "kinetic_energy_and_motion": "O 76%, N 20%"}, {"frequency_cm-1": 229, "symmetry": "Ag", "area_percent_of_strongest": 14, "kinetic_energy_and_motion": "Ta 74%, O 26%"}, {"frequency_cm-1": 246, "symmetry": "Ag", "area_percent_of_strongest": 10, "kinetic_energy_and_motion": "Ta 82%"}, {"frequency_cm-1": 269, "symmetry": "Bg", "area_percent_of_strongest": "<1", "kinetic_energy_and_motion": "N 73%, O 23%"}, {"frequency_cm-1": 310, "symmetry": "Ag", "area_percent_of_strongest": 19, "kinetic_energy_and_motion": "O 88%"}, {"frequency_cm-1": 335, "symmetry": "Ag", "area_percent_of_strongest": 11, "kinetic_energy_and_motion": "O 70%, Ta 16%"}, {"frequency_cm-1": 487, "symmetry": "Ag", "area_percent_of_strongest": 10, "kinetic_energy_and_motion": "N 89%; stretches Ta–N"}, {"frequency_cm-1": 534, "symmetry": "Ag", "area_percent_of_strongest": 16, "kinetic_energy_and_motion": "N 87%; stretches Ta–N"}, {"frequency_cm-1": 545, "symmetry": "Bg", "area_percent_of_strongest": 3, "kinetic_energy_and_motion": "O 83%; stretches Ta–O"}, {"frequency_cm-1": 576, "symmetry": "Ag", "area_percent_of_strongest": 11, "kinetic_energy_and_motion": "N 94%; stretches Ta–N"}, {"frequency_cm-1": 707, "symmetry": "Ag", "area_percent_of_strongest": 5, "kinetic_energy_and_motion": "O 75%, N 24%; stretches Ta–O"}, {"frequency_cm-1": 735, "symmetry": "Bg", "area_percent_of_strongest": 63, "kinetic_energy_and_motion": "N 84%, O 15%; stretches Ta–N"}, {"frequency_cm-1": 966, "symmetry": "Ag", "area_percent_of_strongest": 5, "kinetic_energy_and_motion": "N 78%, O 21%; stretches Ta–N"}], "optical_modes_by_where_symmetry_allows_them": {"Raman": "12Ag + 6Bg", "infrared": "5Au + 10Bu"}, "mean_electronic_permittivity": 6.71}, "ground_state": {"method": "r²SCAN", "program": "dft", "energy_above_hull_meV_per_atom": 42, "magnetic_order": "none"}, "notes_on_the_results": {"notes": ["In the vibration at 118 cm⁻¹, with the largest move of an atom taken as 0.1 Å, the first-order changes of length include −0.06 to +0.06 Å for Ta–N (1.91 to 2.21 Å long, and changing most at 2.04) and −0.03 to +0.03 Å for Ta–O (1.91 to 1.97 Å long, and changing most at 1.97).", "For the three strongest lines, the sites with at least 15% of the kinetic energy are: Ta2 (82%) in the Bg line at 118 cm⁻¹; N2 (84%) in the Bg line at 735 cm⁻¹; Ta1 (59%) and Ta2 (38%) in the Ag line at 108 cm⁻¹. An element's sites are numbered in the structure's order.", "With a least direct gap of only 2.88 eV in r²SCAN, the Raman strengths are rough, and in our test a gap of 1.2 eV gave ZnO the wrong strongest line. They grow fast as a gap narrows, so any error in the gap shows in them, and a laser of 2.33 eV that is near the real gap, or above it, gives other strengths, by resonance.", "A separate calculation of its harmonic spectrum, by frozen waves, found no imaginary mode at its own wavevectors.", "The remaining notes are on the crystal's structure and ground state.", "The crystal lies 42 meV per atom above another structure of this formula, a measured one (COD 1525454) in space group P2_1/c."]}, "run_times": {"this_property": ["r²SCAN DFPT Γ-point phonons, permittivity and Born charges with their ground state (12 atoms, 96 k-points, further k-points of its own for the field's response): 35 s on 16 vCPUs (AMD EPYC).", "r²SCAN DFPT Raman tensors and χ⁽²⁾ with their ground state (12 atoms, 144 k-points, 320-point k-mesh for the density and further k-points of its own for the field's response): 85 s on 16 vCPUs (AMD EPYC).", "Together these used 32 vCPU-minutes."]}}